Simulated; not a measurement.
{"formula": "ZrTiRh2Sb2", "space_group": "Pm", "property": "Mössbauer parameters", "of": {"nucleus": "121Sb"}, "method": {"name": "r²SCAN", "program": "dft", "known_error": "In our tests its isomer shifts missed 16 measured ones by 0.5 mm/s on average, and its quadrupole couplings missed 83 measured ones of various elements, three of them Sb's, by 10% in the median."}, "notes": ["The parameters are for atoms at rest. Velocities are for the γ ray of 37.13 keV. The coupling is eQVzz, for the ground level's tabulated quadrupole moment Q of −543 mb (Stone, IAEA, INDC(NDS)-0833, 2021). A site's number counts its element's sites in the structure's order.", "The isomer shift is against InSb, from the density at the nucleus by a straight line that is fitted to the measured shifts of 16 sites. In our tests that line put InSb itself at +0.47 mm/s, and not at zero. How well it ranks similar crystals hasn't been tested.", "Spin–orbit coupling is left out, which can move the gradients at and beside Sb. In our tests it moved some heavy elements' by next to nothing, and Bi's in Bi₂Se₃ by over half.", "Where the asymmetry is near 1, the signs and Vzz's axis say little."], "caution": "The crystal's structure or ground state is in some doubt; see the notes after the results.", "values": {"sites": {"Sb1": {"isomer_shift_mm_per_s": 2.53, "quadrupole_coupling_mm_per_s": 2.2, "Vzz_1e21_V_per_m2": -5.02, "asymmetry": 0.47, "Vzz_axis": "at 56° to its shortest bond (to Rh)"}, "Sb2": {"isomer_shift_mm_per_s": 2.57, "quadrupole_coupling_mm_per_s": 1.43, "Vzz_1e21_V_per_m2": -3.27, "asymmetry": 0.22, "Vzz_axis": "at 31° to its shortest bond (to Rh)"}, "Sb3": {"isomer_shift_mm_per_s": 2.61, "quadrupole_coupling_mm_per_s": 1.16, "Vzz_1e21_V_per_m2": -2.64, "asymmetry": 0.84, "Vzz_axis": "at 54° to its shortest bond (to Rh)"}, "Sb4": {"isomer_shift_mm_per_s": 2.52, "quadrupole_coupling_mm_per_s": -1.06, "Vzz_1e21_V_per_m2": 2.42, "asymmetry": 0.53, "Vzz_axis": "at 85° to its shortest bond (to Rh)"}, "Sb5": {"isomer_shift_mm_per_s": 2.5, "quadrupole_coupling_mm_per_s": -1.14, "Vzz_1e21_V_per_m2": 2.6, "asymmetry": 0.18, "Vzz_axis": "at 55° to its shortest bond (to Rh)"}, "Sb6": {"isomer_shift_mm_per_s": 2.56, "quadrupole_coupling_mm_per_s": -1.14, "Vzz_1e21_V_per_m2": 2.6, "asymmetry": 0.97, "Vzz_axis": "along c"}, "Sb7": {"isomer_shift_mm_per_s": 2.45, "quadrupole_coupling_mm_per_s": -2.34, "Vzz_1e21_V_per_m2": 5.34, "asymmetry": 0.01, "Vzz_axis": "at 53° to its shortest bond (to Rh)"}, "Sb8": {"isomer_shift_mm_per_s": 2.47, "quadrupole_coupling_mm_per_s": -1.33, "Vzz_1e21_V_per_m2": 3.04, "asymmetry": 0.19, "Vzz_axis": "towards a neighbouring Rh"}}, "mean_isomer_shift_mm_per_s": 2.53}, "structure": {"cell": {"a": 8.773, "b": 4.389, "c": 13.158, "beta": 109.46}, "sites": [["Zr", "1a", 0, 0, 0], ["Zr", "1a", 0.2509, 0, 0.4986], ["Zr", "1a", 0.5016, 0, 0.0001], ["Zr", "1b", 0.1245, 0.5, 0.7484], ["Ti", "1a", 0.7478, 0, 0.4965], ["Ti", "1b", 0.3767, 0.5, 0.2501], ["Ti", "1b", 0.6246, 0.5, 0.7463], ["Ti", "1b", 0.8748, 0.5, 0.2502], ["Rh", "1a", 0.1868, 0, 0.8744], ["Rh", "1a", 0.4409, 0, 0.3716], ["Rh", "1a", 0.687, 0, 0.8698], ["Rh", "1a", 0.9325, 0, 0.3728], ["Rh", "1b", 0.0641, 0.5, 0.13], ["Rh", "1b", 0.3191, 0.5, 0.6247], ["Rh", "1b", 0.567, 0.5, 0.1293], ["Rh", "1b", 0.8062, 0.5, 0.6197], ["Sb", "1a", 0.1258, 0, 0.2513], ["Sb", "1a", 0.3787, 0, 0.7489], ["Sb", "1a", 0.6266, 0, 0.2507], ["Sb", "1a", 0.8691, 0, 0.744], ["Sb", "1b", 0.2523, 0.5, 0.0038], ["Sb", "1b", 0.502, 0.5, 0.4955], ["Sb", "1b", 0.7505, 0.5, 0.9988], ["Sb", "1b", 0.9952, 0.5, 0.4967]], "relaxed_in": "r²SCAN", "starting_structure": "a calculated one from the Open Quantum Materials Database"}, "ground_state": {"method": "r²SCAN", "program": "dft", "energy_above_hull_meV_per_atom": 12, "magnetic_order": "none"}, "notes_on_the_results": {"notes": ["By Löwdin's projections, Sb1's valence shell holds 1.53 s and 3.72 p electrons, of which the p orbital along the axis of Vzz holds 1.24 electrons, and the two across it 1.24 each on average; Sb2's valence shell holds 1.51 s and 3.71 p electrons, of which the p orbital along the axis of Vzz holds 1.24 electrons, and the two across it 1.23 each on average; Sb7's valence shell holds 1.52 s and 3.71 p electrons, of which the p orbital along the axis of Vzz holds 1.23 electrons, and the two across it 1.24 each on average. These counts move charge from anions to cations, so they compare only between sites with like neighbours, and to about 0.03 electron. In our tests an imbalance of under 0.2 electron followed the gradient poorly. In a few test crystals an s electron was worth about −19 mm/s of shift, and a p electron +1.", "The remaining notes are on the crystal's structure and ground state.", "Without spin–orbit coupling, a narrow gap in r²SCAN of a compound of Sb, Te, Hg or Tl can be too wide as well as too narrow."]}, "run_times": {"this_property": ["r²SCAN single point with electric field gradients (24 atoms, 72 k-points): 37 s on 16 vCPUs (AMD EPYC).", "r²SCAN single point (24 atoms, 72 k-points): 58 s on 16 vCPUs (AMD EPYC).", "Together these used 25 vCPU-minutes."]}}